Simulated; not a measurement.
{"subject": "A step of wet etching: the Si–H bond of Si(SiH₃)₃–H, attacked in water by OH⁻ with N(CH₃)₄⁺, with 3 further water molecules", "context": "The cluster is a free molecule that stands for one site of silicon, with no lattice to hold it. The etchant is met in concentrated TMAH. Clusters and etchants are crossed systematically, so this needn't be a workable etch, and one step's rate isn't a film's etch rate.", "cluster_smiles": "[SiH3][Si:1]([SiH3])([SiH3])[H:2]", "etchant_smiles": "[OH-:3].C[N+](C)(C)C", "numbered_atoms": "1 is the centre, 2 leaves it, and 3 or an atom like it attacks. Protons on N, O, S and halogens are free to move, so the names are of the starting forms.", "total_charge": 0, "method": {"search": "A learned potential (OrbMol-v2), with a correction for the solvent that we fitted to DFT, searched at random for the complexes, intermediates and saddles, with protons passing directly or by way of the other molecules. It kept only paths on which the named etchant breaks the named bond, though a water may bind the centre too, and which leave the cluster's other bonds whole. So an attack by another of the molecules, on another bond or on a capping group may be faster. Most of that search ran on a quicker network that we taught to copy the potential, which then refined the lowest. All structures are closed shells, so no path by way of radicals, or of the solid's own electrons and holes, was searched.", "structures_and_vibrations": "B3LYP-D4 in PySCF, in a C-PCM continuum of water with SMD's radii (but at least 2 Å for metals), then converged the lowest candidates, followed each saddle downhill to both its ends by relaxations in short steps, and gave the vibrations, by differences of its forces. Its basis is def2-SVP on H to F, and def2-TZVP on heavier atoms without the main groups' f functions, with diffuse functions on N, chalcogens and halogens. Every structure, vibration and energy here is from DFT or beyond. ", "energies": "Final energies are single points by PySCF, in the def2-TZVPD basis with density fitting, in SMD's continuum of water at 25 °C, with SMD18's radii for Br and I and at least 2 Å for each metal. Elements past Kr have def2's scalar-relativistic core potentials, and there is no other relativity, no spin–orbit coupling and no counterpoise correction. The second continuum is C-PCM, with 1.2 times the van der Waals radii (1.32 Å for H, and at least 2.4 Å for metals) and no surface tensions. The values in a vacuum are on the same structures. There most ions with two or more negative charges don't bind their last electrons, which only the basis holds in. CCSD(T) is a composite estimate of its basis limit in a vacuum, with ωB97M-V's solvation energy added: Hartree–Fock in quadruple zeta, MP2's correlation extrapolated from triple and quadruple zeta (both by PySCF), and Psi4's DLPNO-CCSD(T) less its local MP2 in triple zeta, with its normal cut-offs, but for a tight one on pairs and looser ones on triples. The bases are jun-cc-pV(n+d)Z for H, B to F and Al to Cl, cc-pwCVnZ for the d block, and aug-cc-pwCVnZ less its highest diffuse shell for the heavier p block, with core potentials from Cu on. The d block's outer cores and the heavier p block's d shells are correlated, and other cores are frozen. On 14 small reactions of ours, the local approximation was 0.014 eV (0.6% of their mean size) from canonical CCSD(T) on average, and at most 0.04 eV (3%), and bound every complex a little too weakly.", "charges_and_bond_orders": "Charges, Wiberg's bond orders (both in intrinsic atomic orbitals) and frontier levels are ωB97M-V's in SMD. Atoms are numbered by their lines in that point's own structure, and angles are in degrees.", "free_energies": "A free energy adds to each method's energy the zero-point and thermal terms of a rigid rotor and harmonic oscillator, with Grimme's free-rotor entropy for soft modes, at 1 mol/L. Each state is the lowest arrangement that was found for it, with no symmetry number or entropy of conformers, so values are for one bond. Changes of conformer and of hydrogen bonds, the moves of protons away from an intermediate's centre or within the reactants' and products' complexes, and a metal's uptake of water are all taken to be fast.", "barriers_and_rates": "The barrier is the largest rise in free energy along the path, from the separate reactants, their complex, or any intermediate that is reached before that rise's top. B3LYP-D4, with estimated thermal terms, judges which minima off the path are so reached. But where such a minimum seemed deep enough to raise the barrier, and its way in lay within about 30 kJ/mol of that top, ωB97M-V at 25 °C settles it for all methods. Every method's barrier is along the path that is lowest by ωB97M-V, which needn't be its own lowest. Rates are Eyring's, with no tunnelling or recrossing. The continuum is that of pure water at 25 °C at every temperature, which is a rough stand-in for a hot or concentrated bath, and its own entropy is counted in the energy. Bringing molecules together costs a gas's entropy here, so a barrier from the separate reactants probably grows too fast with temperature, by roughly 15 kJ/mol in 100 K, and these rates give no reliable activation energy."}, "known_errors": "These calculations missed their check against measurements, in every method. On 31 measured rates of molecules in water, ωB97M-V's barriers are 13 kJ/mol (17%) off on average, which is over a hundredfold in rate. It orders 49 of 53 clearly different pairs of molecules' rates rightly, but its differences are about as far off as the measured ones are large. Against 19 etch rates of Si, Ge and their compounds, each taken as one site's barrier, it's 27 kJ/mol (30%) off, and orders only 16 of 21 clear pairs rightly, so it doesn't predict selectivities. Its 22 activation energies are 30 kJ/mol (51%) too low on average. No molecule tested an oxidation, fluoride's attack on Si, or any bond of Si or Ge but Si–O, and nothing tested HfO₂, ZrO₂, a low-k film or any III–V compound but AlN. For Si–Si and Si–H bonds, ωB97M-V's barriers are 4 kJ/mol (5%) off on average against five etch rates of silicon, in baths with no oxidant. Water's own path also runs in such a bath, so a barrier above water's doesn't mean that this etchant slows the step. In our own tests, three new searches in place of the one, with an earlier and less thorough way of following them up, moved 102 barriers by 4 kJ/mol (6%) on average, 13 of them by over 10, and by at most 26. Converging and vibrating the structures again in a triple-zeta basis on every atom moved 21 smaller cases' barriers by 1.2 kJ/mol (1.4%) on average, and by at most 4. The forces leave out the grid's response. Adding it, on a finer grid, moved 34 structures' free energies by 0.3 kJ/mol on average (0.4% of a typical barrier), and by at most 3.", "separate_reactants": {"about": "The zero of every level is the cluster alone at 1 mol/L, and the etchant together with its waters at 1 mol/L, each in the continuum. That leaves out the coming together of C₄H₁₂N⁺ and OH⁻ from a dilute bath, whose free energy is +6 kJ/mol by ωB97M-V at 1 mol/L, from three waters round each.", "cluster": {"centre": "Si2", "centre's_charge": -0.0, "centre's_neighbours": [{"atoms": "Si2–H8", "group": "H, which leaves", "length_ang": 1.491, "bond_order": 0.96, "charge": -0.09}, {"atoms": "Si2–Si1", "group": "SiH₃", "length_ang": 2.346, "bond_order": 1.0, "charge": 0.41, "angle_from_the_leaving_atom": 109}, {"atoms": "Si2–Si3", "group": "SiH₃", "length_ang": 2.346, "bond_order": 1.0, "charge": 0.41, "angle_from_the_leaving_atom": 109}, {"atoms": "Si2–Si4", "group": "SiH₃", "length_ang": 2.346, "bond_order": 1.0, "charge": 0.41, "angle_from_the_leaving_atom": 109}], "highest_filled_eV": -9.767, "lowest_empty_eV": 1.078}, "etchant_with_its_waters": {"molecules": "C₄H₁₂N⁺ + OH⁻ + 3 H₂O", "highest_filled_eV": -9.823}}, "mechanism": "associative: the centre takes a new group, and the bond breaks afterwards", "lowest_path_found": [{"point": "the reactants' complex", "molecules": "C₄H₁₂N⁺ + Si₄H₁₀ + OH⁻ + 3 H₂O", "free_energy_at_25_C_kJ_per_mol": {"ωB97M-V": 25.2, "PBE0-D3(BJ)": 25.1, "r²SCAN-D4": 27.4, "LC-ωPBE-D3(BJ)": 24.0, "ωB97M-V in C-PCM": 32.2}, "energy_without_thermal_terms_by_ωB97M-V_kJ_per_mol": -25.3, "centre": "Si2", "centre's_charge": -0.01, "centre's_neighbours": [{"atoms": "Si2–H5", "group": "H, which leaves", "length_ang": 1.484, "bond_order": 0.96, "charge": -0.1}, {"atoms": "Si2–Si1", "group": "SiH₃", "length_ang": 2.345, "bond_order": 1.0, "charge": 0.41, "angle_from_the_leaving_atom": 109}, {"atoms": "Si2–Si3", "group": "SiH₃", "length_ang": 2.345, "bond_order": 1.0, "charge": 0.41, "angle_from_the_leaving_atom": 109}, {"atoms": "Si2–Si4", "group": "SiH₃", "length_ang": 2.347, "bond_order": 1.0, "charge": 0.4, "angle_from_the_leaving_atom": 108}]}, {"point": "saddle 1", "what": "Between the two ends of its descents, Si2–O6 forms.", "unstable_mode_per_cm": "111i", "that_mode_mostly_changes": ["Si2–O6"], "free_energy_at_25_C_kJ_per_mol": {"ωB97M-V": 48.5, "PBE0-D3(BJ)": 52.4, "r²SCAN-D4": 52.5, "LC-ωPBE-D3(BJ)": 55.2, "ωB97M-V in C-PCM": 38.9}, "energy_without_thermal_terms_by_ωB97M-V_kJ_per_mol": -16.8, "centre": "Si2", "centre's_charge": 0.17, "centre's_neighbours": [{"atoms": "Si2–H5", "group": "H, which leaves", "length_ang": 1.483, "bond_order": 0.92, "charge": -0.13}, {"atoms": "Si2–Si1", "group": "SiH₃", "length_ang": 2.404, "bond_order": 0.89, "charge": 0.26, "angle_from_the_leaving_atom": 98}, {"atoms": "Si2–Si3", "group": "SiH₃", "length_ang": 2.338, "bond_order": 0.98, "charge": 0.4, "angle_from_the_leaving_atom": 117}, {"atoms": "Si2–Si4", "group": "SiH₃", "length_ang": 2.338, "bond_order": 0.98, "charge": 0.39, "angle_from_the_leaving_atom": 119}, {"atoms": "Si2–O6", "group": "OH", "length_ang": 2.3, "bond_order": 0.16, "charge": -0.9, "hydrogen_bonds_accepted": 2, "angle_from_the_leaving_atom": 77}]}, {"point": "intermediate 1", "what": "an adduct", "molecules": "Si₄H₁₁O⁻ + C₄H₁₂N⁺ + 3 H₂O", "free_energy_at_25_C_kJ_per_mol": {"ωB97M-V": 26.9, "PBE0-D3(BJ)": 31.8, "r²SCAN-D4": 33.8, "LC-ωPBE-D3(BJ)": 39.7, "ωB97M-V in C-PCM": 16.4}, "energy_without_thermal_terms_by_ωB97M-V_kJ_per_mol": -37.5, "centre": "Si2", "centre's_charge": 0.4, "centre's_neighbours": [{"atoms": "Si2–H5", "group": "H, which leaves", "length_ang": 1.491, "bond_order": 0.87, "charge": -0.17}, {"atoms": "Si2–Si1", "group": "SiH₃", "length_ang": 2.589, "bond_order": 0.67, "charge": 0.09, "angle_from_the_leaving_atom": 84}, {"atoms": "Si2–Si3", "group": "SiH₃", "length_ang": 2.341, "bond_order": 0.96, "charge": 0.33, "angle_from_the_leaving_atom": 122}, {"atoms": "Si2–Si4", "group": "SiH₃", "length_ang": 2.34, "bond_order": 0.96, "charge": 0.34, "angle_from_the_leaving_atom": 121}, {"atoms": "Si2–O12", "group": "OH", "length_ang": 1.841, "bond_order": 0.41, "charge": -0.89, "hydrogen_bonds_accepted": 2, "angle_from_the_leaving_atom": 88}]}, {"point": "saddle 2", "what": "Between the two ends of its descents, Si2–H5 breaks.", "unstable_mode_per_cm": "133i", "that_mode_mostly_changes": ["Si2–H5"], "free_energy_at_25_C_kJ_per_mol": {"ωB97M-V": 70.7, "PBE0-D3(BJ)": 70.1, "r²SCAN-D4": 69.2, "LC-ωPBE-D3(BJ)": 78.7, "ωB97M-V in C-PCM": 63.2}, "energy_without_thermal_terms_by_ωB97M-V_kJ_per_mol": 8.7, "note": "By ωB97M-V, with the thermal terms, it lies under a neighbouring minimum, and so is no barrier from that side.", "centre": "Si2", "centre's_charge": 0.51, "centre's_neighbours": [{"atoms": "Si2–H5", "group": "H, which leaves", "length_ang": 2.308, "bond_order": 0.15, "charge": -0.45}, {"atoms": "Si2–Si1", "group": "SiH₃", "length_ang": 2.339, "bond_order": 0.96, "charge": 0.35, "angle_from_the_leaving_atom": 72}, {"atoms": "Si2–Si3", "group": "SiH₃", "length_ang": 2.343, "bond_order": 0.95, "charge": 0.33, "angle_from_the_leaving_atom": 73}, {"atoms": "Si2–Si4", "group": "SiH₃", "length_ang": 2.376, "bond_order": 0.88, "charge": 0.3, "angle_from_the_leaving_atom": 178}, {"atoms": "Si2–O6", "group": "OH", "length_ang": 1.68, "bond_order": 0.73, "charge": -0.91, "hydrogen_bonds_accepted": 0, "angle_from_the_leaving_atom": 84}]}, {"point": "intermediate 2", "what": "an intermediate with the bond broken and a new group on the centre", "molecules": "Si₄H₁₀O + C₄H₁₂N⁺ + H⁻ + 3 H₂O", "free_energy_at_25_C_kJ_per_mol": {"ωB97M-V": 70.8, "PBE0-D3(BJ)": 72.1, "r²SCAN-D4": 68.0, "LC-ωPBE-D3(BJ)": 78.1, "ωB97M-V in C-PCM": 61.7}, "energy_without_thermal_terms_by_ωB97M-V_kJ_per_mol": 11.4, "centre": "Si2", "centre's_charge": 0.51, "centre's_neighbours": [{"atoms": "Si2–H5", "group": "H, which leaves", "length_ang": 3.861, "bond_order": 0, "charge": -0.63}, {"atoms": "Si2–Si1", "group": "SiH₃", "length_ang": 2.368, "bond_order": 0.95, "charge": 0.35, "angle_from_the_leaving_atom": 66}, {"atoms": "Si2–Si3", "group": "SiH₃", "length_ang": 2.348, "bond_order": 0.97, "charge": 0.38, "angle_from_the_leaving_atom": 174}, {"atoms": "Si2–Si4", "group": "SiH₃", "length_ang": 2.359, "bond_order": 0.95, "charge": 0.33, "angle_from_the_leaving_atom": 76}, {"atoms": "Si2–O6", "group": "OH", "length_ang": 1.662, "bond_order": 0.77, "charge": -0.93, "hydrogen_bonds_accepted": 0, "angle_from_the_leaving_atom": 77}]}, {"point": "saddle 3", "what": "Between the two ends of its descents, H24 moves from O6 to O12 and H37 moves from O12 to H5.", "unstable_mode_per_cm": "1390i", "that_mode_mostly_changes": ["H5–H37", "O12–H37"], "free_energy_at_25_C_kJ_per_mol": {"ωB97M-V": 74.9, "PBE0-D3(BJ)": 71.9, "r²SCAN-D4": 62.3, "LC-ωPBE-D3(BJ)": 80.4, "ωB97M-V in C-PCM": 68.4}, "energy_without_thermal_terms_by_ωB97M-V_kJ_per_mol": 28.3, "centre": "Si2", "centre's_charge": 0.52, "centre's_neighbours": [{"atoms": "Si2–H5", "group": "H₂, which leaves", "length_ang": 3.721, "bond_order": 0, "charge": -0.44}, {"atoms": "Si2–Si1", "group": "SiH₃", "length_ang": 2.367, "bond_order": 0.94, "charge": 0.35, "angle_from_the_leaving_atom": 65}, {"atoms": "Si2–Si3", "group": "SiH₃", "length_ang": 2.349, "bond_order": 0.97, "charge": 0.37, "angle_from_the_leaving_atom": 173}, {"atoms": "Si2–Si4", "group": "SiH₃", "length_ang": 2.359, "bond_order": 0.94, "charge": 0.33, "angle_from_the_leaving_atom": 79}, {"atoms": "Si2–O6", "group": "OH", "length_ang": 1.653, "bond_order": 0.79, "charge": -0.95, "hydrogen_bonds_accepted": 0, "angle_from_the_leaving_atom": 74}], "other_changing_bonds": [{"atoms": "H5–H37", "length_ang": 1.046, "bond_order": 0.49}, {"atoms": "O6–H24", "length_ang": 1.033, "bond_order": 0.64}, {"atoms": "O12–H24", "length_ang": 1.516, "bond_order": 0.21}, {"atoms": "O12–H37", "length_ang": 1.218, "bond_order": 0.42}]}, {"point": "the products' complex", "molecules": "Si₄H₉O⁻ + C₄H₁₂N⁺ + H₂ + 3 H₂O", "free_energy_at_25_C_kJ_per_mol": {"ωB97M-V": -58.2, "PBE0-D3(BJ)": -49.7, "r²SCAN-D4": -59.4, "LC-ωPBE-D3(BJ)": -53.0, "ωB97M-V in C-PCM": -61.3}, "energy_without_thermal_terms_by_ωB97M-V_kJ_per_mol": -92.0, "centre": "Si2", "centre's_charge": 0.56, "centre's_neighbours": [{"atoms": "Si2–H5", "group": "H₂, which leaves", "length_ang": 4.587, "bond_order": 0, "charge": 0.01}, {"atoms": "Si2–Si1", "group": "SiH₃", "length_ang": 2.363, "bond_order": 0.93, "charge": 0.32}, {"atoms": "Si2–Si3", "group": "SiH₃", "length_ang": 2.362, "bond_order": 0.93, "charge": 0.32}, {"atoms": "Si2–Si4", "group": "SiH₃", "length_ang": 2.363, "bond_order": 0.93, "charge": 0.31}, {"atoms": "Si2–O6", "group": "O", "length_ang": 1.621, "bond_order": 0.89, "charge": -1.02, "hydrogen_bonds_accepted": 3}]}], "barrier": {"at_25_C_kJ_per_mol": {"ωB97M-V": 74.9, "PBE0-D3(BJ)": 72.1, "r²SCAN-D4": 69.2, "LC-ωPBE-D3(BJ)": 80.4, "ωB97M-V in C-PCM": 68.4}, "range_over_the_methods_kJ_per_mol": 12.0, "that_range_as_percent_of_ωB97M-V's_barrier": 16, "by_ωB97M-V_it_runs": "from the separate reactants to saddle 3", "its_parts_by_ωB97M-V_kJ_per_mol": {"energy_in_a_vacuum": -28.4, "the_continuum": 56.7, "zero_point_energy": -8.1, "thermal_enthalpy": 0.5, "minus_T_times_entropy": 54.2}, "the_same_rise_by_the_structures'_B3LYP-D4_kJ_per_mol": 84.4}, "rates": [{"celsius": 25, "barrier_by_ωB97M-V_kJ_per_mol": 74.9, "log10_of_the_rate_per_second_with_1_mol_per_L_of_etchant_with_its_parts_together": {"ωB97M-V": -0.3, "PBE0-D3(BJ)": 0.2, "r²SCAN-D4": 0.7, "LC-ωPBE-D3(BJ)": -1.3, "ωB97M-V in C-PCM": 0.8}}, {"celsius": 80, "barrier_by_ωB97M-V_kJ_per_mol": 85.1, "log10_of_the_rate_per_second_with_1_mol_per_L_of_etchant_with_its_parts_together": {"ωB97M-V": 0.3, "PBE0-D3(BJ)": 0.6, "r²SCAN-D4": 1.0, "LC-ωPBE-D3(BJ)": -0.5, "ωB97M-V in C-PCM": 1.2}}], "net_reaction": {"about": "That bond's reaction with the neutral reagent, between separate molecules in the continuum with no explicit water, each at 1 mol/L but for water, which is pure. Against eight measured equilibria, ωB97M-V's net reactions are 28 kJ/mol (109%) too favourable for the four in which HF replaces a borate's OH, and 6 (47%) off on average for the rest.", "smiles": "O + [SiH3][SiH]([SiH3])[SiH3] >> O[Si]([SiH3])([SiH3])[SiH3] + [H][H]", "free_energy_at_25_C_kJ_per_mol": {"ωB97M-V": -34.3, "PBE0-D3(BJ)": -27.4, "r²SCAN-D4": -38.5, "LC-ωPBE-D3(BJ)": -30.3, "CCSD(T)": -31.4, "ωB97M-V in C-PCM": -41.6}, "energy_without_thermal_terms_by_ωB97M-V_kJ_per_mol": -20.8}, "other_saddles_or_held_points": {"about": "These are the structures' own B3LYP-D4 energies, with no thermal terms, above the reactants' complex. None is on the paths above.", "list": [{"between": ["the products' complex", "intermediate 1"], "is_a_saddle": true, "energy_kJ_per_mol": 57.7, "changing_bonds_ang": ["Si–H 2.46", "O–H 1.06"]}]}, "starts_in_the_search": 7160, "series": ["Si–H, with H or SiH₃ on the centre, in which what changes is the number of SiH₃ groups on the centre", "Si–H, with OH or SiH₃ on the centre, in which what changes is the number of SiH₃ groups on the centre", "Si–H, with F or SiH₃ on the centre, in which what changes is the number of SiH₃ groups on the centre", "Si–H, with SiH₃ or GeH₃ on the centre, in which what changes is the number of GeH₃ groups on the centre", "M–H with three M′H₃ groups, in which what changes is the elements M and M′", "Si–H, with SiH₃ or OSiH₃ on the centre, in which what changes is the number of OSiH₃ groups on the centre", "Si(SiH₃)₃–H with each etchant"], "structures_ang": {"the separate cluster": ["Si -0.854 -2.035 -0.219", "Si -0.554 0.232 0.304", "Si -0.176 1.452 -1.663", "Si 1.281 0.477 1.745", "H 0.366 -2.557 -0.890", "H -1.093 -2.835 1.012", "H -2.010 -2.222 -1.136", "H -1.780 0.748 0.977", "H 1.048 0.942 -2.337", "H 0.017 2.896 -1.365", "H -1.322 1.314 -2.602", "H 1.491 1.907 2.096", "H 1.077 -0.292 3.001", "H 2.510 -0.028 1.078"], "the reactants' complex": ["Si 0.666 -1.754 -3.247", "Si 0.578 -1.950 -0.912", "Si 2.463 -3.067 -0.077", "Si -1.363 -3.117 -0.301", "H 0.519 -0.594 -0.310", "O 2.430 1.723 -0.505", "C -0.896 2.386 1.381", "N -2.022 1.396 1.431", "C -1.580 0.177 2.183", "C -2.411 1.012 0.034", "C -3.200 2.010 2.125", "O 2.472 0.405 1.752", "O 0.476 1.926 -2.225", "O 4.165 0.372 -1.917", "H 1.855 -0.979 -3.685", "H -0.556 -1.080 -3.760", "H 0.740 -3.110 -3.856", "H 3.716 -2.350 -0.438", "H 2.396 -3.178 1.404", "H 2.532 -4.438 -0.648", "H -2.579 -2.410 -0.784", "H -1.346 -4.480 -0.896", "H -1.458 -3.253 1.176", "H 2.784 2.608 -0.335", "H -0.046 1.923 0.868", "H -1.237 3.271 0.832", "H -0.624 2.653 2.408", "H -2.405 -0.545 2.195", "H -1.315 0.475 3.204", "H -0.709 -0.248 1.673", "H -3.224 0.278 0.089", "H -1.537 0.578 -0.462", "H -2.740 1.914 -0.494", "H -3.510 2.899 1.563", "H -2.899 2.286 3.143", "H -4.010 1.272 2.152", "H 2.433 0.924 0.878", "H 1.586 0.030 1.855", "H 1.243 1.855 -1.560", "H 0.883 1.773 -3.090", "H 4.230 -0.491 -1.484", "H 3.500 0.897 -1.354"], "saddle 1": ["Si 0.512 1.624 -3.061", "Si 0.901 -0.439 -1.890", "Si 0.639 -1.976 -3.632", "Si 3.089 -0.068 -1.153", "H -0.207 -0.325 -0.910", "O 1.147 -2.345 -0.627", "C -1.924 2.204 0.384", "N -1.208 1.845 1.652", "C -1.696 2.722 2.766", "C 0.266 2.046 1.468", "C -1.478 0.409 1.989", "O -1.130 -3.056 2.338", "O -1.202 -3.446 -0.431", "O 1.342 -1.811 1.921", "H 1.458 1.834 -4.203", "H -0.856 1.744 -3.663", "H 0.660 2.846 -2.205", "H 1.719 -3.002 -3.634", "H 0.652 -1.329 -4.976", "H -0.661 -2.693 -3.513", "H 3.735 1.084 -1.848", "H 3.120 0.241 0.302", "H 3.959 -1.254 -1.382", "H 1.833 -2.953 -0.938", "H -3.000 2.064 0.542", "H -1.704 3.251 0.144", "H -1.567 1.545 -0.414", "H -1.492 3.766 2.501", "H -1.162 2.449 3.683", "H -2.774 2.561 2.888", "H 0.447 3.097 1.218", "H 0.605 1.396 0.655", "H 0.773 1.779 2.403", "H -2.559 0.279 2.118", "H -0.949 0.164 2.916", "H -1.111 -0.215 1.167", "H -1.285 -3.228 1.381", "H -0.248 -2.618 2.331", "H -0.281 -3.028 -0.557", "H -1.809 -2.868 -0.917", "H 1.327 -2.022 0.924", "H 2.119 -2.274 2.265"], "intermediate 1": ["Si 1.003 -0.352 -3.230", "Si 0.647 -1.786 -1.104", "Si -1.415 -2.384 -2.036", "Si 2.489 -3.039 -1.821", "H 0.836 -0.488 -0.393", "O 1.840 -1.489 2.548", "C -1.320 3.852 0.713", "N -0.706 2.523 0.390", "C -0.322 1.826 1.661", "C -1.697 1.683 -0.359", "C 0.514 2.730 -0.456", "O 0.402 -2.563 0.548", "O -0.252 -0.564 4.059", "O -1.812 -1.591 1.904", "H 2.227 0.526 -3.128", "H 1.160 -0.962 -4.601", "H -0.085 0.668 -3.463", "H -2.187 -3.436 -1.304", "H -1.227 -2.885 -3.429", "H -2.322 -1.203 -2.129", "H 2.221 -3.615 -3.170", "H 2.887 -4.182 -0.942", "H 3.703 -2.181 -1.956", "H 2.361 -0.776 2.149", "H -2.213 3.683 1.327", "H -0.585 4.450 1.263", "H -1.591 4.347 -0.227", "H -1.224 1.682 2.265", "H 0.403 2.451 2.195", "H 0.122 0.858 1.405", "H -1.965 2.203 -1.286", "H -2.582 1.543 0.273", "H -1.233 0.718 -0.584", "H 1.222 3.355 0.101", "H 0.956 1.751 -0.670", "H 0.214 3.225 -1.386", "H 0.345 -3.532 0.544", "H 1.350 -1.907 1.787", "H -0.279 -1.097 4.867", "H 0.555 -0.874 3.575", "H -1.049 -1.957 1.396", "H -1.392 -1.212 2.704"], "saddle 2": ["Si -3.933 0.082 -1.922", "Si -1.611 -0.178 -1.823", "Si -1.121 -2.338 -1.062", "Si -0.782 -0.077 -4.047", "H -2.430 -0.347 0.328", "O -0.755 1.125 -1.197", "C 1.463 -0.042 1.490", "N 2.609 0.308 0.590", "C 3.898 -0.084 1.247", "C 2.608 1.786 0.334", "C 2.470 -0.422 -0.712", "O -2.005 1.947 1.189", "O -1.760 -1.250 2.559", "O -0.943 1.103 3.693", "H -4.357 1.317 -1.207", "H -4.627 -1.082 -1.307", "H -4.468 0.211 -3.316", "H -2.375 -3.042 -0.675", "H -0.207 -2.339 0.110", "H -0.456 -3.189 -2.101", "H -1.079 1.210 -4.746", "H 0.698 -0.266 -4.135", "H -1.390 -1.158 -4.880", "H -1.034 1.450 -0.313", "H 1.481 -1.123 1.672", "H 1.579 0.508 2.430", "H 0.529 0.242 0.994", "H 3.883 -1.167 1.421", "H 3.982 0.455 2.198", "H 4.725 0.184 0.580", "H 1.660 2.055 -0.143", "H 3.450 2.025 -0.326", "H 2.715 2.304 1.294", "H 3.325 -0.164 -1.348", "H 2.455 -1.499 -0.508", "H 1.534 -0.108 -1.185", "H -2.313 1.024 0.935", "H -1.591 1.810 2.068", "H -2.035 -0.920 1.642", "H -1.028 -1.862 2.390", "H -1.551 1.300 4.420", "H -1.213 0.206 3.369"], "intermediate 2": ["Si -3.910 0.077 -2.109", "Si -1.560 -0.193 -2.010", "Si -0.722 -0.212 -4.204", "Si -1.090 -2.312 -1.087", "H -3.301 -0.125 1.435", "O -0.816 1.078 -1.239", "C 1.462 -0.576 1.262", "N 2.547 0.201 0.579", "C 3.877 -0.193 1.147", "C 2.322 1.667 0.800", "C 2.526 -0.092 -0.892", "O -1.901 1.874 1.031", "O -1.659 -0.953 3.068", "O -0.370 1.446 3.385", "H -4.317 1.338 -1.433", "H -4.633 -1.057 -1.477", "H -4.361 0.157 -3.528", "H -1.307 -1.362 -4.948", "H 0.759 -0.354 -4.215", "H -1.072 1.039 -4.930", "H 0.328 -2.709 -1.306", "H -1.364 -2.388 0.372", "H -1.955 -3.308 -1.778", "H -1.184 1.381 -0.355", "H 1.618 -1.642 1.062", "H 1.515 -0.376 2.338", "H 0.496 -0.245 0.867", "H 4.018 -1.269 0.984", "H 3.880 0.035 2.219", "H 4.658 0.377 0.631", "H 1.350 1.937 0.374", "H 3.126 2.221 0.301", "H 2.334 1.862 1.879", "H 2.688 -1.166 -1.034", "H 1.549 0.205 -1.288", "H 3.325 0.485 -1.371", "H -2.515 1.081 1.201", "H -1.301 1.863 1.808", "H -2.350 -0.644 2.383", "H -1.112 -1.590 2.583", "H -0.786 1.893 4.137", "H -0.790 0.548 3.358"], "saddle 3": ["Si -3.910 0.027 -2.076", "Si -1.554 -0.177 -1.976", "Si -0.726 -0.159 -4.174", "Si -1.081 -2.312 -1.090", "H -3.234 0.056 1.336", "O -0.841 1.082 -1.177", "C 1.442 -0.566 1.236", "N 2.549 0.195 0.571", "C 3.865 -0.234 1.147", "C 2.354 1.663 0.806", "C 2.536 -0.081 -0.903", "O -1.948 1.884 0.973", "O -1.637 -0.948 3.028", "O -0.315 1.448 3.452", "H -4.338 1.371 -1.603", "H -4.608 -1.002 -1.259", "H -4.383 -0.131 -3.481", "H -1.278 -1.316 -4.931", "H 0.759 -0.259 -4.194", "H -1.109 1.089 -4.891", "H 0.344 -2.702 -1.272", "H -1.397 -2.413 0.360", "H -1.921 -3.306 -1.816", "H -1.255 1.407 -0.287", "H 1.580 -1.633 1.029", "H 1.485 -0.375 2.313", "H 0.488 -0.214 0.830", "H 3.986 -1.310 0.972", "H 3.861 -0.020 2.222", "H 4.663 0.327 0.648", "H 1.391 1.958 0.374", "H 3.174 2.205 0.321", "H 2.359 1.846 1.887", "H 2.679 -1.157 -1.056", "H 1.569 0.237 -1.305", "H 3.352 0.485 -1.369", "H -2.650 0.910 1.178", "H -1.342 1.873 1.738", "H -2.282 -0.605 2.348", "H -1.098 -1.593 2.543", "H -0.785 1.888 4.175", "H -0.745 0.562 3.375"], "the products' complex": ["Si 2.835 0.749 3.215", "Si 1.694 0.253 1.206", "Si 2.469 1.843 -0.359", "Si 2.565 -1.829 0.505", "H -0.044 -2.769 4.188", "O 0.081 0.245 1.371", "C -2.072 -0.484 -3.874", "N -1.643 0.011 -2.527", "C -1.286 1.464 -2.618", "C -2.763 -0.167 -1.547", "C -0.449 -0.766 -2.063", "O -0.813 0.405 3.883", "O -1.280 2.462 0.862", "O -1.143 -2.105 1.163", "H 2.435 2.072 3.775", "H 2.586 -0.271 4.273", "H 4.307 0.793 2.982", "H 2.066 3.230 0.009", "H 3.958 1.817 -0.429", "H 1.956 1.588 -1.734", "H 2.287 -2.911 1.492", "H 2.006 -2.271 -0.803", "H 4.046 -1.743 0.348", "H 0.552 -2.477 3.813", "H -1.240 -0.348 -4.576", "H -2.330 -1.546 -3.789", "H -2.944 0.097 -4.198", "H -0.973 1.809 -1.627", "H -0.467 1.576 -3.338", "H -2.170 2.019 -2.954", "H -3.007 -1.234 -1.489", "H -2.433 0.202 -0.570", "H -3.629 0.406 -1.901", "H 0.369 -0.612 -2.776", "H -0.721 -1.826 -2.012", "H -0.168 -0.400 -1.070", "H -0.477 0.337 2.944", "H -0.587 -0.450 4.277", "H -0.759 1.627 1.050", "H -1.224 2.973 1.682", "H -0.902 -2.555 1.986", "H -0.689 -1.216 1.230"]}, "run_times": ["search by a learned potential (OrbMol-v2) plus a model of solvation (42 atoms): 1,749 s on 32 vCPUs (AMD EPYC).", "convergence of saddles, with the descents to their ends, by B3LYP-D4 in C-PCM water, in PySCF, 4 runs (42 atoms): 897 to 2,848 s each on 16 vCPUs (AMD EPYC).", "relaxation of the lowest candidates by B3LYP-D4 in C-PCM water, in PySCF, 5 runs (42 atoms): 109 to 1,502 s each on 16 vCPUs (AMD EPYC, Intel Xeon).", "vibrations by B3LYP-D4 in C-PCM water, in PySCF, 14 runs (42 atoms): 680 to 1,326 s each on 32 vCPUs (AMD EPYC, Intel Xeon).", "def2-TZVPD single points in PySCF, in four functionals in SMD water, and in ωB97M-V also in C-PCM and a vacuum, 8 runs (42 atoms): 1,401 to 1,874 s each on 8 vCPUs (AMD EPYC, Intel Xeon).", "search by a learned potential (OrbMol-v2) plus a model of solvation, 3 runs (14 to 28 atoms): 21 to 2,044 s each on 16 vCPUs (AMD EPYC).", "relaxation of the lowest candidates by B3LYP-D4 in C-PCM water, in PySCF, 4 runs (2 to 15 atoms): 12 to 36 s each on 4 vCPUs (AMD EPYC).", "vibrations by B3LYP-D4 in C-PCM water, in PySCF, 3 runs (14 to 28 atoms): 98 to 659 s each on 16 vCPUs (AMD EPYC).", "relaxation of the lowest candidates by B3LYP-D4 in C-PCM water, in PySCF (28 atoms): 419 s on 8 vCPUs (AMD EPYC).", "search by a learned potential (OrbMol-v2) plus a model of solvation, 2 runs (2 to 3 atoms): 10 to 13 s each on 4 vCPUs (AMD EPYC).", "vibrations by B3LYP-D4 in C-PCM water, in PySCF, 2 runs (2 to 3 atoms): 4 to 7 s each on 4 vCPUs (AMD EPYC).", "def2-TZVPD single points in PySCF, in four functionals in SMD water, and in ωB97M-V also in C-PCM and a vacuum, 5 runs (2 to 28 atoms): 5 to 758 s each on 4 vCPUs (AMD EPYC)."]}